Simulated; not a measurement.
{"material": "amorphous Hf₆₈Al₃₂ oxide", "family": "amorphous high-κ oxides", "design": {"base": "Hf", "second": "Al", "second_percent": 32, "third": null, "third_percent": 0, "fourth": null, "fourth_percent": 0, "nitrogen": 0}, "nominal_atomic_percent": {"Al": 11.27, "Hf": 23.94, "O": 64.79}, "method": "One cell of this glass, which learned potentials quenched from the melt and DFT then relaxed. One cell's values scatter about the glass's. Springs kept the hot anions from pairing. So fast a quench leaves more disorder than a real glass has, and the composition may really crystallise or unmix. VASP then calculated the cells in r²SCAN+rVV10 at one k-point, without spin. A cell counts as relaxed if no force is over 0.15 eV/Å. A learned potential proposes how the ions follow a strain or a field, and directions in which it slides are pinned. That can leave one cell's modulus a fifth too high. The moduli are Voigt's averages, an upper bound. Neighbours are counted within 1.32 times the cation's usual distance to its three nearest anions, and their means are over the cations. The mean bond length averages each kind of bond's median. The formation energy is from the elements' crystals and molecules, whose runs had their own cutoff and k-meshes, with no correction. The electrons' responses are plain r²SCAN's. The spectrum is of independent electrons on a finer mesh, with the empty bands raised by HSE06's shift. Tauc's line is fitted where α is 30,000 to 200,000 per cm, and no gap is given where it ends well below the cells' lowest transitions. The index is at 633 nm, from ε∞ in a finite field, with that spectrum's dispersion.", "check_against_measurements": {"summary": "Against measurements on dense films and bulk glasses of oxides and oxynitrides, this method's mean error, and its root-mean-square error in a change, were: density 1% low and 5% (45 cases); Young's modulus 18% low and 21% (29 cases); index 1% high and 3% (34 cases); dielectric constant κ 3% low and 37% (76 cases); Tauc gap 13% low and 23% (31 cases, and 1 with no value). Over amorphous materials of all sorts, they were 1% high and 2% for 50 bond lengths, and 1% high and 13% for 53 coordination numbers. No formation energy or thermal conductivity was compared.", "properties": {"density": {"bar": "met", "least_change_taken_as_resolved": "12%"}, "Young's modulus": {"bar": "missed, with an error in a change of 21% (23% among films), against a bar of 11% and 64% for predicting no change", "least_change_taken_as_resolved": "26%"}, "refractive index": {"bar": "missed, with an error in a change of 4.1% among films, against a bar of 3.5% and 19% for predicting no change", "least_change_taken_as_resolved": "7%"}, "dielectric constant κ": {"bar": "missed, with an error in a change of 37% (45% among films), against a bar of 15% and 90% for predicting no change", "least_change_taken_as_resolved": "57%"}, "Tauc gap": {"bar": "missed, with an error in a change of 23%, against a bar of 9% and 39% for predicting no change", "least_change_taken_as_resolved": "26%"}, "mean bond length": {"bar": "missed, with an error in a change of 2.7% among films, against a bar of 2% and 22% for predicting no change", "least_change_taken_as_resolved": "4%"}, "mean coordination number": {"bar": "missed, with an error in a change of 13% (15% among films), against a bar of 10% and 69% for predicting no change", "least_change_taken_as_resolved": "17%"}}}, "atoms_in_the_cell": {"Al": 10, "Hf": 24, "O": 63}, "density_g_per_cm3": 8.066, "youngs_modulus_gpa": 161.406, "mean_coordination": 6.029, "mean_bond_length_angstrom": 2.048, "formation_energy_ev_per_atom": -3.603, "bulk_modulus_gpa": 141.902, "shear_modulus_gpa": 61.585, "failures": [], "structure_from_the_learned_potential": {"cubic_cell_side_angstrom": 10.471, "positions_angstrom": {"Al": [[8.759, 8.292, 4.086], [9.584, 2.715, 5.807], [0.751, 2.624, 10.287], [6.008, 7.025, 2.718], [3.409, 3.36, 9.95], [6.625, 2.734, 6.557], [0.141, 7.054, 2.573], [1.599, 0.803, 4.764], [2.063, 8.242, 1.161], [2.11, 4.447, 2.021]], "Hf": [[6.719, 2.692, 1.414], [3.325, 1.532, 2.158], [8.894, 5.185, 7.681], [0.575, 8.193, 6.186], [3.066, 8.496, 4.048], [5.939, 5.694, 9.712], [5.028, 3.774, 4.185], [3.556, 8.013, 8.081], [8.542, 1.807, 8.754], [8.238, 9.664, 1.151], [5.91, 10.464, 3.307], [1.538, 5.773, 9.782], [7.666, 10.256, 6.118], [0.928, 5.426, 5.104], [1.593, 2.375, 7.401], [3.818, 4.824, 7.033], [8.08, 4.999, 3.903], [4.885, 8.612, 0.498], [7.434, 8.495, 8.761], [6.038, 6.931, 5.712], [0.148, 9.787, 9.482], [9.174, 4.661, 0.764], [5.175, 1.053, 9.638], [4.38, 0.442, 6.771]], "O": [[2.068, 4.076, 6.213], [8.272, 3.536, 2.358], [9.28, 0.48, 0.056], [5.358, 2.032, 2.961], [7.562, 6.412, 8.69], [3.665, 8.142, 2.025], [7.322, 0.82, 2.007], [9.471, 2.939, 10.091], [7.645, 5.721, 6.011], [1.663, 1.363, 3.157], [1.384, 5.539, 3.17], [10.383, 6.236, 6.786], [1.261, 8.77, 7.982], [5.041, 7.725, 4.117], [8.219, 1.74, 6.286], [10.027, 3.353, 7.41], [6.731, 8.561, 6.802], [1.453, 8.251, 2.863], [5.832, 0.482, 5.321], [2.771, 1.319, 6.038], [3.862, 9.025, 6.273], [2.97, 4.898, 0.513], [0.394, 1.587, 5.768], [10.095, 7.018, 4.381], [1.375, 9.687, 0.436], [5.667, 6.662, 0.984], [4.793, 2.685, 0.462], [4.485, 0.147, 0.929], [9.261, 8.984, 5.74], [0.564, 1.293, 8.835], [4.566, 4.443, 8.915], [9.028, 8.448, 10.01], [6.347, 8.788, 2.065], [9.97, 5.492, 9.454], [4.869, 6.554, 7.311], [4.538, 5.417, 5.216], [4.236, 9.936, 8.648], [7.173, 4.482, 0.238], [7.428, 7.052, 3.91], [0.638, 3.992, 1.088], [6.085, 5.116, 3.076], [3.844, 10.36, 3.552], [3.572, 1.992, 8.508], [1.506, 9.571, 5.058], [0.883, 6.893, 0.858], [4.873, 3.119, 6.251], [7.015, 1.866, 10.049], [5.476, 7.732, 9.21], [2.141, 7.058, 5.413], [6.622, 9.73, 10.131], [9.335, 8.561, 2.416], [6.177, 1.173, 7.695], [6.962, 3.439, 4.867], [2.318, 2.149, 0.513], [3.313, 3.524, 2.958], [7.509, 3.589, 7.879], [2.503, 6.182, 8.069], [9.751, 4.126, 4.802], [1.738, 3.716, 9.062], [7.635, 9.734, 4.157], [9.193, 5.897, 2.299], [8.569, 10.208, 8.057], [3.042, 7.777, 10.083]]}}, "structure_relaxed_by_dft": {"cubic_cell_side_angstrom": 10.461, "positions_angstrom": {"Al": [[8.754, 8.284, 4.086], [9.559, 2.706, 5.792], [0.738, 2.619, 10.278], [6.003, 7.024, 2.711], [3.397, 3.355, 9.939], [6.612, 2.724, 6.543], [0.137, 7.049, 2.567], [1.585, 0.796, 4.759], [2.07, 8.227, 1.161], [2.102, 4.446, 2.014]], "Hf": [[6.708, 2.7, 1.416], [3.322, 1.53, 2.154], [8.887, 5.169, 7.665], [0.581, 8.176, 6.186], [3.064, 8.481, 4.049], [5.935, 5.693, 9.678], [5.022, 3.777, 4.176], [3.588, 7.996, 8.073], [8.527, 1.798, 8.75], [8.231, 9.675, 1.159], [5.903, 10.46, 3.309], [1.532, 5.774, 9.759], [7.666, 10.237, 6.113], [0.93, 5.409, 5.098], [1.577, 2.37, 7.386], [3.82, 4.81, 7.031], [8.083, 5.002, 3.891], [4.881, 8.611, 0.5], [7.427, 8.491, 8.764], [6.036, 6.931, 5.714], [0.153, 9.778, 9.481], [9.158, 4.667, 0.746], [5.17, 1.055, 9.633], [4.376, 0.452, 6.768]], "O": [[2.066, 4.072, 6.211], [8.267, 3.539, 2.346], [9.277, 0.496, 0.06], [5.345, 2.036, 2.963], [7.57, 6.416, 8.681], [3.673, 8.113, 2.03], [7.31, 0.828, 2.016], [9.454, 2.949, 10.069], [7.646, 5.72, 6.001], [1.656, 1.373, 3.156], [1.373, 5.538, 3.159], [10.383, 6.224, 6.773], [1.246, 8.752, 7.99], [5.04, 7.722, 4.118], [8.199, 1.734, 6.284], [10.006, 3.345, 7.394], [6.713, 8.561, 6.81], [1.455, 8.241, 2.862], [5.828, 0.476, 5.324], [2.751, 1.298, 6.038], [3.872, 9.001, 6.275], [2.963, 4.894, 0.507], [0.38, 1.581, 5.76], [10.078, 7.001, 4.376], [1.387, 9.68, 0.441], [5.71, 6.673, 0.965], [4.772, 2.677, 0.469], [4.493, 0.15, 0.944], [9.251, 8.961, 5.746], [0.551, 1.292, 8.827], [4.558, 4.42, 8.914], [9.02, 8.45, 10.02], [6.344, 8.788, 2.072], [9.959, 5.494, 9.433], [4.914, 6.506, 7.342], [4.55, 5.417, 5.226], [4.246, 9.93, 8.643], [7.156, 4.478, 0.22], [7.417, 7.05, 3.91], [0.63, 3.999, 1.078], [6.078, 5.115, 3.059], [3.838, 10.352, 3.555], [3.557, 1.991, 8.489], [1.507, 9.555, 5.058], [0.881, 6.889, 0.85], [4.858, 3.091, 6.233], [7.004, 1.863, 10.049], [5.476, 7.736, 9.199], [2.143, 7.041, 5.404], [6.617, 9.728, 10.136], [9.332, 8.554, 2.415], [6.17, 1.178, 7.694], [6.955, 3.441, 4.859], [2.309, 2.152, 0.51], [3.306, 3.531, 2.955], [7.486, 3.593, 7.867], [2.52, 6.178, 8.052], [9.739, 4.12, 4.795], [1.725, 3.714, 9.052], [7.633, 9.726, 4.151], [9.179, 5.9, 2.287], [8.561, 10.193, 8.058], [3.052, 7.776, 10.077]]}}, "run_times": ["melt and quench on the learned potential PET-MAD-S 1.6 (with VASP's single points, to correct its pressure), 6 runs (97 to 102 atoms): 4,444 to 12,273 s each on 4 vCPUs (AMD EPYC).", "r²SCAN+rVV10 relaxation in VASP, 6 runs (97 to 102 atoms): 190 to 463 s each on 16 vCPUs (AMD EPYC, Intel Xeon).", "r²SCAN response to a field in VASP, 4 runs (97 to 102 atoms): 680 to 1,281 s each on 16 vCPUs (AMD EPYC, Intel Xeon).", "r²SCAN+rVV10 force constants in VASP, 4 runs (97 to 102 atoms): 431 to 697 s each on 16 vCPUs (AMD EPYC).", "r²SCAN+rVV10 elastic constants in VASP, 6 runs (97 to 102 atoms): 684 to 2,254 s each on 16 vCPUs (AMD EPYC, Intel Xeon).", "HSE06 levels in VASP, 4 runs (97 to 102 atoms): 138 to 263 s each on 16 vCPUs (AMD EPYC, Intel Xeon).", "r²SCAN optical spectrum in VASP, 4 runs (97 to 102 atoms): 294 to 1,112 s each on 16 vCPUs (AMD EPYC)."]}